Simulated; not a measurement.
{"material": "amorphous SiO₂/largely crystalline HfO₂ with an oxide layer of 75% La and 25% Li", "family": "dipole layers between amorphous silica and largely crystalline hafnia", "design": {"dopant": "La", "codopant": "Li", "share": 25}, "added_cations_1e14_per_cm2": {"La": 5.44, "Li": 1.81}, "method": "Learned potentials made this structure. NEP89 quenched the two films, and PET-MAD relaxed them, and then, with every mass set to 25 u, melted the middle of the stack at 5000 K, held it at 3200 K for 4.5 ps, cooled it to 1400 K in 9 ps and then to 100 K, and relaxed it. r²SCAN at 500 eV (PAW, Γ point, dipole correction) then relaxed it for up to 12 steps, towards 0.12 eV/Å. Atoms tagged 0 stayed where the potentials put them, and those tagged 2 moved as one body. The undoped stacks' and crystalline oxides' values were calculated beforehand in the DFT code, with the same PAW files. A threshold shift is the vacuum step of a blank, which is the same stack with a layer of HfO₂, less this stack's.", "check_against_measurements": "This method missed its check: for six elements, differences between mean shifts were 0.32 V off, where 0.25 was allowed and predicting no change gives 0.44. That supports a large change's direction, and not its size. The other quantities are unchecked. No measured shift was compared for Li.", "limits": "There is no silicon channel, gate metal or fixed charge, and the layer was put at the interface by hand. The potentials have no explicit long-range electrostatics. PET-MAD's energies favour large dipoles more than r²SCAN's do, so it probably exaggerates differences between layers. The slab's free faces can set its gap. The melt's height is fixed by an assumed volume for each oxide, which the added thickness mostly repeats.", "note": "This is one small glass. Its step scatters from glass to glass by 0.6 to 1.2 V, depending on the layer, so only the mean of many is a prediction. A state's shares are as the DFT code divides it among the atoms, and another division would give other shares.", "zero_of_the_shifts": "The blank only adds HfO₂ to HfO₂, which should shift nothing, yet its vacuum step lies 0.26 ± 0.05 V from that of the stack with no layer, for an unknown cause. So the zero of these shifts is unsure by about that much, and those from the blank were mostly more negative than the measured ones.", "threshold_shift_of_all_cells_V": {"mean": -0.738, "standard_error": 0.068, "cells": 127, "mean_from_the_stack_with_no_layer": -0.471}, "r2SCAN": {"vacuum_step_hafnia_less_silica_eV": -0.918, "slab_gap_eV": 4.137, "highest_filled_state_shares": {"Si": 0.04, "O": 0.94, "Hf": 0.01, "Li": 0.0, "La": 0.01}, "lowest_empty_state_shares": {"Si": 0.01, "O": 0.29, "Hf": 0.12, "Li": 0.01, "La": 0.58}, "threshold_shift_V": -0.59, "largest_force_left_eV_per_angstrom": 0.248, "dopants": {"La": {"effective_coordination_number": 5.17, "oxygen_bond_angstrom": 2.409, "share_of_its_oxygens_on_Si": 0.54, "share_of_its_oxygens_on_Hf": 0.5}, "Li": {"effective_coordination_number": 2.46, "oxygen_bond_angstrom": 1.881, "share_of_its_oxygens_on_Si": 0.2, "share_of_its_oxygens_on_Hf": 0.8}}, "Si_O_Si_bridges": 42, "oxygens_on_one_Si": 12, "O_O_bonds": 0}, "structure_from_the_learned_potentials": {"cell_angstrom": [10.5, 10.5, 29.0], "elements": "Si O O O O O O Si O Si O O Si O Si Si O O O O O O O Si O Si Si Si O Si O O Si O Si O O O Si Si O O O O O O Si Si O O O O O O Si Si O O O O O Si Si O O O O Si O Si O Si O Hf Hf O Hf Hf Hf O O Hf Hf O O Hf Hf O Hf O O O O O O O Hf O Hf Hf O O O Hf O O O O O O Hf O O Hf O O O Hf O O O Hf O O O Hf O Hf O O O O O O O Hf Hf O Hf Hf O O O O O O O Li La La La O O O Li O O La La O La O", "tags": "000101010101000101100110101010011100000101101001111000110010110010111110122221212221221211212122211112212211221111111222222112211121212112212111111111111111111111", "positions_angstrom": [[4.192, 7.309, 6.218], [10.113, 2.678, 6.894], [5.676, 0.878, 5.096], [3.221, 4.818, 11.812], [7.445, 2.252, 6.602], [3.598, 10.247, 11.597], [2.158, 2.069, 6.373], [5.113, 9.95, 11.09], [2.629, 6.923, 5.991], [2.323, 0.614, 12.076], [1.363, 6.406, 8.319], [2.6, 7.048, 10.633], [7.486, 5.762, 8.553], [6.693, 7.176, 8.44], [5.198, 10.013, 5.915], [9.062, 0.206, 9.499], [8.448, 8.192, 6.352], [7.59, 5.429, 10.115], [0.201, 0.024, 9.371], [10.499, 6.681, 5.951], [5.989, 3.708, 5.228], [4.03, 3.021, 9.776], [0.283, 8.048, 10.265], [3.377, 1.341, 7.168], [7.004, 7.742, 14.332], [1.363, 6.176, 6.691], [8.134, 8.319, 15.347], [5.959, 2.256, 5.979], [6.142, 9.68, 12.266], [1.162, 3.162, 7.054], [6.44, 9.789, 6.937], [9.026, 3.758, 11.497], [1.19, 6.733, 9.908], [9.092, 10.098, 11.053], [8.837, 1.728, 7.199], [5.156, 6.067, 5.859], [8.263, 9.516, 8.755], [6.666, 4.734, 7.599], [5.213, 7.354, 9.056], [10.019, 5.11, 11.86], [4.788, 8.552, 5.312], [4.858, 2.582, 12.192], [4.856, 6.068, 9.964], [4.737, 2.256, 7.079], [5.473, 0.796, 10.225], [1.644, 3.34, 8.61], [6.424, 5.077, 6.005], [5.235, 2.34, 10.599], [7.496, 7.705, 16.737], [0.377, 4.423, 13.046], [6.662, 3.042, 10.327], [8.926, 6.031, 7.869], [8.643, 1.626, 8.807], [3.774, 10.405, 6.585], [5.781, 3.359, 13.312], [7.514, 4.145, 11.107], [4.245, 7.67, 7.816], [7.83, 5.786, 5.504], [5.249, 8.653, 10.062], [1.404, 4.589, 6.368], [9.006, 6.238, 12.337], [0.171, 9.581, 10.732], [8.938, 6.659, 6.359], [8.978, 0.225, 6.587], [2.388, 1.321, 13.502], [2.813, 1.052, 8.666], [0.424, 5.466, 10.565], [2.55, 2.374, 9.569], [2.015, 1.915, 11.039], [3.845, 6.198, 11.309], [1.105, 10.036, 11.94], [8.029, 9.513, 7.144], [5.965, 1.764, 18.014], [9.602, 1.438, 23.477], [4.354, 9.271, 22.376], [0.855, 7.832, 23.9], [6.103, 1.436, 23.478], [9.911, 6.039, 16.401], [9.602, 6.687, 23.476], [4.383, 9.568, 20.135], [2.604, 8.154, 22.084], [7.852, 9.274, 22.379], [2.603, 6.684, 23.473], [4.402, 4.481, 20.226], [0.849, 5.391, 23.843], [0.853, 4.02, 22.374], [9.576, 5.534, 19.782], [7.848, 5.394, 23.849], [2.622, 0.408, 19.689], [0.922, 1.484, 19.784], [7.854, 2.586, 23.903], [9.554, 1.586, 18.003], [6.103, 2.906, 22.088], [2.968, 1.712, 18.012], [7.854, 7.835, 23.904], [4.352, 7.832, 23.902], [7.851, 4.024, 22.377], [4.325, 7.735, 16.364], [7.788, 8.191, 18.691], [6.098, 0.422, 19.75], [8.155, 5.25, 15.538], [2.603, 2.904, 22.082], [4.351, 2.583, 23.902], [4.352, 8.447, 18.224], [7.848, 0.144, 23.852], [9.591, 0.184, 21.892], [2.88, 4.365, 18.179], [1.17, 7.046, 16.888], [0.855, 2.582, 23.901], [2.598, 0.18, 21.891], [2.472, 5.481, 19.81], [2.492, 9.522, 18.128], [3.058, 7.188, 19.071], [4.394, 2.997, 18.627], [0.772, 6.716, 19.981], [7.846, 1.535, 19.817], [7.794, 9.541, 20.241], [0.853, 9.27, 22.375], [9.601, 8.158, 22.088], [6.098, 0.183, 21.892], [0.849, 0.141, 23.844], [4.353, 4.021, 22.375], [2.599, 5.43, 21.89], [7.846, 4.191, 20.188], [0.799, 4.241, 20.147], [6.103, 6.684, 23.476], [6.097, 5.433, 21.89], [6.258, 5.476, 19.806], [9.356, 4.397, 18.08], [0.891, 9.508, 20.244], [4.353, 0.141, 23.847], [9.634, 9.427, 18.301], [6.104, 8.157, 22.088], [4.4, 1.656, 20.12], [9.59, 5.434, 21.891], [7.876, 2.877, 18.248], [9.689, 0.42, 19.737], [9.602, 2.908, 22.088], [2.603, 1.434, 23.475], [0.907, 8.147, 18.58], [4.352, 5.39, 23.846], [9.596, 7.668, 15.213], [7.888, 6.737, 20.106], [9.501, 6.951, 18.235], [0.318, 4.308, 15.805], [5.844, 7.077, 18.686], [4.874, 4.036, 14.459], [9.324, 0.096, 16.824], [0.942, 3.006, 17.852], [6.372, 0.872, 15.692], [6.966, 7.542, 12.067], [8.137, 9.949, 15.494], [7.868, 2.372, 16.272], [6.702, 4.5, 12.501], [2.552, 7.63, 15.884], [4.75, 6.893, 12.436], [6.117, 4.319, 18.113], [5.921, 6.107, 15.834], [2.508, 3.612, 13.456], [6.164, 9.636, 18.142], [8.943, 3.548, 14.419], [6.835, 2.284, 13.874]]}, "structure_after_r2SCAN": {"cell_angstrom": [10.5, 10.5, 29.0], "elements": "Si O O O O O O Si O Si O O Si O Si Si O O O O O O O Si O Si Si Si O Si O O Si O Si O O O Si Si O O O O O O Si Si O O O O O O Si Si O O O O O Si Si O O O O Si O Si O Si O Hf Hf O Hf Hf Hf O O Hf Hf O O Hf Hf O Hf O O O O O O O Hf O Hf Hf O O O Hf O O O O O O Hf O O Hf O O O Hf O O O Hf O O O Hf O Hf O O O O O O O Hf Hf O Hf Hf O O O O O O O Li La La La O O O Li O O La La O La O", "tags": "000101010101000101100110101010011100000101101001111000110010110010111110122221212221221211212122211112212211221111111222222112211121212112212111111111111111111111", "positions_angstrom": [[4.192, 7.309, 6.218], [10.113, 2.678, 6.894], [5.676, 0.878, 5.096], [3.217, 4.724, 11.674], [7.445, 2.252, 6.602], [3.663, 10.297, 11.736], [2.158, 2.069, 6.373], [5.149, 9.896, 11.188], [2.629, 6.923, 5.991], [2.31, 0.621, 12.075], [1.363, 6.406, 8.319], [2.604, 7.055, 10.612], [7.486, 5.762, 8.553], [6.693, 7.176, 8.44], [5.198, 10.013, 5.915], [9.082, 0.207, 9.477], [8.448, 8.192, 6.352], [7.586, 5.33, 10.084], [0.212, -0.01, 9.307], [10.499, 6.681, 5.951], [5.989, 3.708, 5.228], [4.109, 2.931, 9.79], [0.264, 8.029, 10.231], [3.377, 1.341, 7.168], [7.526, 7.244, 14.115], [1.363, 6.176, 6.691], [8.949, 7.593, 14.818], [5.959, 2.256, 5.979], [6.155, 9.56, 12.39], [1.162, 3.162, 7.054], [6.44, 9.789, 6.937], [9.158, 3.688, 11.472], [1.192, 6.722, 9.901], [9.14, 10.159, 11.042], [8.837, 1.728, 7.199], [5.156, 6.067, 5.859], [8.263, 9.516, 8.755], [6.666, 4.734, 7.599], [5.213, 7.354, 9.056], [10.094, 5.11, 11.842], [4.788, 8.552, 5.312], [5.0, 2.428, 12.207], [4.883, 6.069, 9.976], [4.737, 2.256, 7.079], [5.558, 0.686, 10.265], [1.644, 3.34, 8.61], [6.424, 5.077, 6.005], [5.326, 2.244, 10.595], [8.65, 6.848, 16.259], [0.507, 4.511, 13.036], [6.768, 2.927, 10.33], [8.926, 6.031, 7.869], [8.643, 1.626, 8.807], [3.774, 10.405, 6.585], [6.076, 3.068, 13.278], [7.628, 4.052, 11.089], [4.245, 7.67, 7.816], [7.83, 5.786, 5.504], [5.237, 8.619, 10.12], [1.404, 4.589, 6.368], [9.004, 6.227, 12.088], [0.189, 9.564, 10.68], [8.938, 6.659, 6.359], [8.978, 0.225, 6.587], [2.166, 1.34, 13.498], [2.813, 1.052, 8.666], [0.485, 5.42, 10.524], [2.583, 2.38, 9.569], [2.029, 1.883, 11.012], [3.804, 6.145, 11.282], [1.15, 9.997, 11.87], [8.029, 9.513, 7.144], [6.858, 0.736, 17.508], [10.571, 0.459, 23.013], [5.323, 8.293, 21.912], [1.824, 6.854, 23.436], [7.072, 0.458, 23.013], [10.769, 5.414, 15.707], [10.571, 5.709, 23.012], [5.337, 8.592, 19.707], [3.573, 7.176, 21.619], [8.821, 8.296, 21.915], [3.572, 5.705, 23.009], [5.361, 3.5, 19.759], [1.819, 4.413, 23.378], [1.822, 3.042, 21.91], [10.543, 4.501, 19.281], [8.817, 4.415, 23.385], [3.56, -0.543, 19.239], [1.853, 0.514, 19.313], [8.823, 1.608, 23.439], [10.484, 0.548, 17.506], [7.072, 1.928, 21.624], [3.9, 0.737, 17.561], [8.823, 6.857, 23.439], [5.321, 6.854, 23.438], [8.82, 3.045, 21.913], [5.261, 6.984, 15.951], [8.801, 7.232, 18.23], [7.054, -0.556, 19.294], [8.997, 4.393, 15.161], [3.572, 1.926, 21.618], [5.32, 1.604, 23.437], [5.302, 7.502, 17.832], [8.817, -0.834, 23.388], [10.56, -0.794, 21.428], [3.81, 3.384, 17.711], [2.049, 6.452, 16.172], [1.824, 1.604, 23.437], [3.567, -0.799, 21.427], [3.423, 4.488, 19.346], [3.476, 8.582, 17.695], [3.971, 6.184, 18.527], [5.331, 2.012, 18.162], [1.729, 5.714, 19.453], [8.786, 0.548, 19.342], [8.789, 8.561, 19.792], [1.822, 8.292, 21.911], [10.571, 7.18, 21.624], [7.067, -0.795, 21.427], [1.819, -0.837, 23.38], [5.322, 3.043, 21.91], [3.568, 4.451, 21.426], [8.779, 3.204, 19.759], [1.776, 3.25, 19.689], [7.072, 5.706, 23.012], [7.066, 4.454, 21.426], [7.232, 4.474, 19.343], [10.287, 3.252, 17.706], [1.851, 8.528, 19.766], [5.322, -0.837, 23.383], [10.591, 8.412, 17.838], [7.073, 7.179, 21.624], [5.355, 0.689, 19.665], [10.56, 4.455, 21.426], [8.817, 1.851, 17.747], [10.638, -0.58, 19.26], [10.572, 1.93, 21.624], [3.572, 0.456, 23.01], [1.908, 7.171, 18.071], [5.322, 4.412, 23.382], [10.371, 6.942, 14.431], [8.862, 5.742, 19.588], [10.504, 5.882, 17.696], [1.266, 3.64, 15.397], [6.799, 6.033, 18.117], [5.228, 3.68, 14.493], [10.287, -0.859, 16.305], [1.851, 2.026, 17.369], [7.156, -0.008, 15.106], [6.883, 7.292, 11.976], [9.026, 9.208, 14.982], [8.776, 1.407, 15.757], [6.804, 4.357, 12.48], [3.546, 7.13, 15.266], [4.636, 6.819, 12.476], [7.074, 3.301, 17.666], [6.81, 5.279, 15.666], [2.802, 3.622, 13.538], [7.156, 8.611, 17.749], [9.677, 2.662, 14.003], [7.209, 2.001, 13.668]]}, "run_times": ["melt and quench of 2 cells with the learned potential PET-MAD, 64 runs (162 atoms): 2,010 to 5,324 s each on 4 vCPUs (AMD EPYC, Intel Xeon).", "r²SCAN relaxation, 127 runs (162 atoms): 122 to 1,111 s each on 16 vCPUs (AMD EPYC, Intel Xeon).", "HSE06 single point, 4 runs (162 atoms): 418 to 564 s each on 16 vCPUs (AMD EPYC)."]}